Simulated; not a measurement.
{"formula": "Nb4CrRu3", "space_group": "P4/mmm", "property": "optical response and colour of a metal", "method": {"name": "r²SCAN", "program": "dft", "known_error": "In our tests on 21 metals, its reflectance near 633 nm missed the measured one by 4 percentage points in the median, but by 19 to 28 in copper, TiN and AuAl₂, and in an earlier test by 38 in VN."}, "notes": ["The spectrum is that of independent particles, without local fields or spin–orbit coupling. The free electrons' damping isn't calculated, but taken as 0.1 eV. The transitions between bands are smeared by 0.1 eV, and their lifetimes, which would smooth peaks and dips, are left out.", "A reflectance is a flat surface's at normal incidence, and the colour is that of its mirror reflection in daylight. They and ε are means over polarisations. The film is free-standing and has that mean ε, and the sunlight is AM1.5G. The sphere is far smaller than the wavelength, and a value for a range is a mean over photon energy.", "These are the figures of the magnetic order that is given, and can change much with that order. The plasma energy and colour can be far off if the moments are false.", "The lowest plasmon is taken as the first energy at which ε₁ rises through zero with an ε₂ under 2, or under 5 if that zero is sharp. The strongest peak of energy loss can lie far higher. Over 8 eV ε₁ often grazes zero, so the plasmon can be many eV wide, and another zero could have counted. Its energy hasn't been tested against measurement.", "The remaining notes are on the crystal's structure and ground state.", "r²SCAN puts the magnetic metals Cr, Fe and Co too low in energy beside many of their compounds, so one that has been made can seem unstable, most of all where that element is among its competing phases."], "caution": "The crystal's structure or ground state is in some doubt; see the notes after the results.", "structure": {"cell": {"a": 3.115, "c": 12.77}, "sites": [["Nb", "2g", 0, 0, 0.1168], ["Nb", "2g", 0, 0, 0.3729], ["Cr", "1c", 0.5, 0.5, 0], ["Ru", "1d", 0.5, 0.5, 0.5], ["Ru", "2h", 0.5, 0.5, 0.2463]], "relaxed_in": "r²SCAN", "starting_structure": "a calculated one from the Alexandria database"}, "values": {"unscreened_plasma_energy_of_free_electrons_eV": 4.43, "least_unscreened_plasma_energy_over_polarisations_eV": 3.6, "polarisation_of_plasmon_and_onset": "across c", "lowest_plasmon_eV": 10.7, "interband_onset_eV": null, "reflectance_percent": {"450 nm": 58, "550 nm": 58, "633 nm": 61, "650 nm": 61}, "permittivity_at_633_nm": {"ε1": 2.6, "ε2": 34}, "interband_ε2": {"0.5 eV": 90, "0.75 eV": 46, "1 eV": 37, "1.25 eV": 35, "1.5 eV": 37, "2 eV": 33, "3 eV": 26, "5 eV": 18}, "colour_CIELAB": {"L*": 81, "a*": 1, "b*": 1, "C*": 2}, "sunlight_absorbed_by_an_opaque_piece_percent": 38, "daylight_through_a_10_nm_film_percent": 14, "width_of_hyperbolic_range_eV": 0.0, "absorption_of_a_small_sphere_in_water_um2_per_um3": {"400 to 700 nm": 8.6, "700 to 1350 nm": 3.6}, "mean_interband_ε2_from_800_to_2500_nm": 45}, "ground_state": {"method": "r²SCAN", "program": "dft", "energy_above_hull_meV_per_atom": 71, "magnetic_order": "ferromagnetic"}, "notes_on_the_results": {"notes": ["The free electrons' plasma energy is 4.43 eV (4.8 across c and 3.6 along c). The plasmon is given for light polarised across c, where the crystal conducts best. That polarisation's ε₁ first rises through zero at 1.10 eV, but with an ε₂ of 40 that is too damped to count as a plasmon. The lowest zero that is sharp, or has little loss, is the plasmon at 10.70 eV.", "For light polarised across c, the ε₂ of the transitions between bands is already over 1 at 0.3 eV, the lowest energy that is looked at, so no onset is given. A clear window, in which it stays under 1 just above the plasmon, is looked for only where the plasmon lies under 5 eV.", "The absorption of a small sphere of it in water has no strong, clear peak between 0.5 and 5 eV, but rises to 28 μm² per μm³ by 5 eV. The sphere's plasmon needs ε₁ near −3.5 and a small ε₂.", "From 0.95 eV to 1.10 eV, ε₁ is negative for one polarisation and positive for another. But to count as hyperbolic it has to be larger in size than ε₂ in both, and no such range is 0.05 eV wide. Within that stretch it comes nearest at 1.01 eV, where ε is −3.0 + 40i across c and 2.9 + 36i along c.", "The remaining notes are on the crystal's structure and ground state.", "DFT often gives a metal weak moments that the real one lacks, so this one's may not be real.", "The ground state leaves out spin–orbit coupling, which is strong on Ru, and can change or remove the moments, and with them the order and any gap."]}, "run_times": {"this_property": ["r²SCAN single point with independent-particle optics (8 atoms, 784 k-points, 138 bands, k·p interpolation between the k-points, spin-polarised): 4.5 min on 4 vCPUs (AMD EPYC)."]}}